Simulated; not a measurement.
{"formula": "CdZn4Se4S", "space_group": "Imm2", "property": "Seebeck coefficient against doping and temperature", "of": {"carriers": "holes"}, "method": {"name": "Boltzmann equation at a constant relaxation time, on r²SCAN's bands with spin–orbit coupling", "program": "The DFT code and BoltzTraP2 26.3.1", "known_error": "In our only tests with gaps over 1 eV in r²SCAN, on three oxides and TiCoSb, whose gaps reach 2.2 eV, it fell short of all 14 measured coefficients, typically by a third. Our checks add no k-points between the lines that a note describes, so a value can occasionally be off by several times what they show, above all where many bands cross near an edge, as in a supercell."}, "notes": ["Each mass is that of one parabolic band with as many holes and the same conductivity or Seebeck coefficient.", "The values without an axis are for grains of all orientations side by side.", "While one sign of carrier conducts, the coefficient depends on how the relaxation time changes with energy, and not on its length. The second set of values has scattering in proportion to the density of states, which in doped crystals missed measurements by more, nearly always falling short, and sometimes had the wrong sign.", "Doping only moves the Fermi level in the static crystal's bands, which is crude at 10²¹ per cm³. Phonon drag and polarons are left out, and whether the crystal can be so doped or so heated isn't calculated.", "The remaining notes are on the crystal's structure and ground state.", "The gap in r²SCAN is typically 20 to 30% too narrow, by our tests."], "caution": "Some of these results are doubtful; see the notes after them.", "structure": {"cell": {"a": 4.03, "b": 20.11, "c": 5.722}, "sites": [["Cd", "2a", 0, 0, 0], ["Zn", "4d", 0, 0.203, 0.0213], ["Zn", "4d", 0, 0.4007, 0.0198], ["Se", "4d", 0, 0.105, 0.2758], ["Se", "4d", 0, 0.3016, 0.2743], ["S", "2b", 0, 0.5, 0.2309]], "relaxed_in": "r²SCAN", "starting_structure": "a calculated one from the Materials Project"}, "values": {"net_doping_per_cm3": [1e+18, 1e+19, 1e+20, 1e+21], "seebeck_coefficient_microvolt_per_K": {"300 K": [500, 308, 141, 48], "600 K": [613, 416, 229, 95], "900 K": [683, 485, 293, 137]}, "seebeck_coefficient_with_scattering_by_density_of_states_microvolt_per_K": {"300 K": [410, 224, 85, 17], "600 K": [530, 335, 157, 43], "900 K": [598, 400, 212, 71]}, "seebeck_coefficient_by_axis_microvolt_per_K": {"a": {"300 K": [484, 293, 136, 46], "600 K": [606, 409, 224, 94], "900 K": [678, 480, 289, 136]}, "b": {"300 K": [522, 326, 145, 48], "600 K": [620, 422, 232, 94], "900 K": [685, 487, 294, 136]}, "c": {"300 K": [507, 313, 142, 51], "600 K": [618, 420, 233, 98], "900 K": [687, 489, 296, 137]}}, "conductivity_over_relaxation_time_1e18_per_ohm_m_s": {"300 K": [0.038, 0.38, 3.5, 28], "600 K": [0.034, 0.34, 3.3, 28], "900 K": [0.031, 0.31, 3.0, 27]}, "conductivity_over_relaxation_time_by_axis_1e18_per_ohm_m_s": {"a": {"300 K": [0.05, 0.48, 4.2, 31], "600 K": [0.04, 0.4, 3.8, 31], "900 K": [0.036, 0.36, 3.5, 30]}, "b": {"300 K": [0.028, 0.28, 2.9, 24], "600 K": [0.027, 0.27, 2.7, 23], "900 K": [0.026, 0.26, 2.5, 23]}, "c": {"300 K": [0.037, 0.37, 3.5, 29], "600 K": [0.034, 0.34, 3.3, 29], "900 K": [0.032, 0.32, 3.1, 29]}}, "undoped_seebeck_coefficient_microvolt_per_K": {"900 K": -650}, "undoped_seebeck_coefficient_with_scattering_by_density_of_states_microvolt_per_K": {"900 K": -924}, "undoped_seebeck_coefficient_by_axis_microvolt_per_K": {"a": {"900 K": -607}, "b": {"900 K": -702}, "c": {"900 K": -643}}, "undoped_conductivity_over_relaxation_time_1e18_per_ohm_m_s": {"900 K": 0.00016}, "undoped_conductivity_over_relaxation_time_by_axis_1e18_per_ohm_m_s": {"a": {"900 K": 0.00017}, "b": {"900 K": 0.00016}, "c": {"900 K": 0.00016}}, "undoped_carriers_of_each_sign_per_cm3": {"900 K": 800000000000000.0}, "fermi_level_below_the_valence_band_top_eV": {"300 K": [-0.08, -0.01, 0.07, 0.26], "600 K": [-0.22, -0.1, 0.03, 0.25], "900 K": [-0.4, -0.22, -0.03, 0.22]}, "conductivity_mass_in_electron_masses": {"300 K": [0.73, 0.74, 0.8, 1.0], "600 K": [0.83, 0.84, 0.86, 1.0], "900 K": [0.91, 0.91, 0.93, 1.0]}, "seebeck_mass_in_electron_masses": {"300 K": [1.1, 1.1, 1.2, 1.6], "600 K": [1.3, 1.3, 1.3, 1.7], "900 K": [1.4, 1.5, 1.5, 1.8]}, "highest_power_factor_over_relaxation_time_1e10_W_per_m_K2_s": {"300 K": 7.2, "600 K": 25, "900 K": 51}, "doping_at_that_power_factor_per_cm3": {"300 K": 2e+20, "600 K": 1e+21, "900 K": 1e+21}, "seebeck_coefficient_at_that_power_factor_microvolt_per_K": {"300 K": 114, "600 K": 95, "900 K": 137}, "with_a_coefficient_of_at_least_100_microvolt_per_K": {"highest_power_factor_over_relaxation_time_1e10_W_per_m_K2_s": {"600 K": 25}, "doping_at_that_power_factor_per_cm3": {"600 K": 9e+20}, "seebeck_coefficient_at_that_power_factor_microvolt_per_K": {"600 K": 101}}, "gap_of_these_bands_eV": 1.66}, "ground_state": {"method": "r²SCAN", "program": "dft", "energy_above_hull_meV_per_atom": 13, "magnetic_order": "none"}, "notes_on_the_results": {"notes": ["The bands have a gap of 1.66 eV, against a gap of 1.75 eV without spin–orbit coupling.", "Within 0.3 eV of their top, the valence bands have maxima at Γ (one valley), at Γ (one valley, 0.03 eV lower) and at the zone-boundary point k = (0, 1, 0) (one valley, 0.26 eV lower). Here k is in the reciprocal axes of the conventional cell. Valleys with a barrier of under 15 meV between them count as one. Where two bands cross, the interpolation can make the crossing look like a valley.", "The sums count the calculated bands' states within 1.2 eV of the band edges, with BoltzTraP2's limit on the Fermi function's argument (fd._FD_XMAX) set to 60. For the second set, our script finds the mean squared velocity at each energy in bins of 0.005 meV, on up to eight randomly shifted k-meshes.", "BoltzTraP2 interpolated the bands from 746 k-points that symmetry leaves distinct, and misses further points near the edges by about 1 meV. The crystal's lattice planes lie up to 10.1 Å apart, so each k-point near a band edge was put on a line of 16 across the zone, at right angles to those planes. As a check, the sums were repeated with lines of half as many, and with a Fourier series that is smoother from one line to the next, each time with other random shifts. That changes the given tables of Seebeck coefficients and conductivities by 2% or less, with a coefficient's size taken as at least 86 μV/K and at most 500.", "The undoped values hang on the gap, and the coefficient above all on the assumption that electrons and holes have the same relaxation time. At 900 K they hold only for a perfect crystal, since a real one's defects can outnumber so few carriers. At 300 and 600 K so few carriers cross the gap that they aren't given.", "The highest power factor is sought among the dopings of 10¹⁷ to 10²¹ per cm³ that give the coefficient the carriers' own sign, and leave the Fermi level within 0.5 eV of the gap. At 600 and 900 K it is still rising at one of those limits. At 600 K its coefficient is under 100 μV/K in size, so the carriers' own conduction of heat would leave a poor thermoelectric."]}, "run_times": {"this_property": ["r²SCAN+SOC single point with band energies (10 atoms, 40 k-points, bands at 40 k-points): 1.8 min on 4 vCPUs (Intel Xeon 6975P-C).", "r²SCAN+SOC single point with band energies, 6 runs (10 atoms, 40 k-points): from 15 s (bands at 27 k-points) to 4.3 min (bands at 188 k-points) on 16 vCPUs, summing to 10 min.", "BoltzTraP2, band interpolation and Boltzmann transport, 3 runs (10 atoms, 14 bands): from 24 s to 34 s (both of those: 746 irreducible k-points) on 4 vCPUs (AMD EPYC), summing to 91 s.", "BoltzTraP2, band interpolation and search for valleys (10 atoms, 14 bands, 188 irreducible k-points): 8 s on 4 vCPUs (Intel Xeon).", "Together these used 2.9 vCPU-hours."]}}